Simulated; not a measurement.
{"formula": "ZrTaAu", "space_group": "P4/nmm", "property": "Mössbauer parameters", "of": {"nucleus": "197Au"}, "method": {"name": "r²SCAN", "program": "dft", "known_error": "Those of linear gold(I) were 11 to 38% too small, and those of square-planar gold(III) up to 1.9 mm/s off, most of all where the measured one is near zero."}, "notes": ["Spin–orbit coupling is left out, which can move the gradients at and beside Ta and Au. In our tests it moved some heavy elements' by next to nothing, and Bi's in Bi₂Se₃ by over half.", "The line was fitted to shifts from −1.47 to +2.45 mm/s, so one outside that range may be further off."], "structure": {"origin_choice": 2, "cell": {"a": 3.481, "c": 9.511}, "sites": [["Zr", "2c", 0.25, 0.25, 0.2388], ["Ta", "2c", 0.25, 0.25, 0.5745], ["Au", "2c", 0.25, 0.25, 0.9152]], "relaxed_in": "r²SCAN", "starting_structure": "a calculated one from the Alexandria database"}, "values": {"sites": {"Au": {"isomer_shift_mm_per_s": null, "quadrupole_splitting_mm_per_s": -1.65, "Vzz_1e21_V_per_m2": -15.6, "asymmetry": 0, "Vzz_axis": "along c (towards a neighbouring Zr)"}}}, "ground_state": {"method": "r²SCAN", "program": "dft", "energy_above_hull_meV_per_atom": 57, "magnetic_order": "none"}, "notes_on_the_results": {"notes": ["The parameters are for atoms at rest. Velocities are for the γ ray of 77.3 keV. The splitting has the sign of eQVzz, for the ground level's tabulated quadrupole moment Q of +547 mb (Stone, IAEA, INDC(NDS)-0833, 2021).", "At Au the isomer shift comes out as +4.87 mm/s.", "By Löwdin's projections in the DFT code, Au's d orbitals hold 9.57 electrons, and dxy + dx²−y² − (dxz + dyz)/2 − dz² is +0.03, with z along the axis of Vzz. These counts move charge from anions to cations, so they compare only between sites with like neighbours, and to about 0.03 electron. A positive imbalance makes Vzz more positive, but uneven p orbitals, which aren't counted, often outweigh it.", "The isomer shift is against a source in Pt, from the density at the nucleus by a straight line that is fitted to the measured shifts of 12 sites. It misses those by nearly a fifth of their range, so the shift isn't given as a value."]}, "run_times": {"this_property": ["r²SCAN single point with electric field gradients (6 atoms, 3,468 k-points): 1.7 min on 4 vCPUs (Intel Xeon).", "r²SCAN single point with electric field gradients on a coarser k-mesh as a check (6 atoms, 1,620 k-points): 53 s on 4 vCPUs (Intel Xeon).", "r²SCAN single point (6 atoms, 768 k-points): 12 s on 4 vCPUs (AMD EPYC).", "Together these used 11 vCPU-minutes."]}}